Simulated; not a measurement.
{"formula": "C20H10F8O4", "space_group": "P-1", "property": "Bader charges", "method": {"name": "r²SCAN+rVV10, with Bader's analysis of the density", "program": "our DFT code", "known_error": "In our tests on over 100 crystals, our DFT code's and VASP's mean charges of an element differed by 0.01 e in the median, and by about 0.3 e at most, in perchlorates, where our DFT code's match a calculation with all the electrons."}, "notes": ["Sites are numbered by element in the order of the structure's list, and are given only where an element's atoms differ by 0.05 e or more.", "A Bader charge is not an oxidation state: in a salt it's usually smaller, and in an alloy it also counts how the atoms share the space.", "Our own script averages the atoms' charges, and gives any maximum of the density on a bond between two like atoms of a non-metal or metalloid to those atoms.", "The remaining notes are on the crystal's structure and ground state.", "In a crystal of molecules, the gap in r²SCAN+rVV10 was typically 35 to 45% narrower than by G₀W₀ in our tests."], "caution": "The crystal's structure or ground state is in some doubt; see the notes after the results.", "values": {"mean_charges_e": {"C": 0.45, "H": 0.12, "O": -1.18, "F": -0.68}, "charges_of_unlike_sites_e": {"C1": -0.01, "C2": -0.03, "C3": 0.57, "C4": 0.45, "C5": 0.58, "C6": 1.59, "C7": 0.07, "C8": 0.58, "C9": 0.09, "C10": 0.58, "O1": -1.24, "O2": -1.12}, "mean_basin_volumes_Å3": {"C": 8.9, "H": 5.6, "O": 15.4, "F": 15.6}}, "structure": {"cell": {"a": 4.45, "b": 5.555, "c": 17.761, "alpha": 93.5, "beta": 95.01, "gamma": 102.27}, "sites": [["C", "2i", 0.0621, 0.1125, 0.4837], ["C", "2i", 0.2707, 0.1261, 0.4327], ["C", "2i", 0.303, 0.5344, 0.1128], ["C", "2i", 0.2879, 0.4526, 0.6892], ["C", "2i", 0.3092, 0.7125, 0.8106], ["C", "2i", 0.3893, 0.3608, 0.4014], ["C", "2i", 0.3872, 0.3383, 0.0748], ["C", "2i", 0.4078, 0.6044, 0.1885], ["C", "2i", 0.3966, 0.5179, 0.7715], ["C", "2i", 0.4159, 0.7831, 0.8859], ["H", "2i", 0.0164, 0.7228, 0.4983], ["H", "2i", 0.0371, 0.4177, 0.6792], ["H", "2i", 0.3023, 0.2821, 0.0161], ["H", "2i", 0.3558, 0.9661, 0.414], ["H", "2i", 0.3668, 0.2921, 0.6673], ["O", "2i", 0.3143, 0.5549, 0.4169], ["O", "2i", 0.4047, 0.6642, 0.6483], ["F", "2i", 0.1166, 0.6606, 0.0767], ["F", "2i", 0.1188, 0.8352, 0.7747], ["F", "2i", 0.3123, 0.7919, 0.223], ["F", "2i", 0.3208, 0.9702, 0.9207]], "relaxed_in": "r²SCAN+rVV10", "starting_structure": "a measured one from the Crystallography Open Database"}, "ground_state": {"method": "r²SCAN+rVV10", "program": "our DFT code", "energy_above_hull_meV_per_atom": 333, "magnetic_order": "none"}, "notes_on_the_results": {"notes": ["The remaining notes are on the crystal's structure and ground state.", "Its volume ends 10% smaller and its cell's a ends 13% shorter than in the measured structure from which it began. The calculation leaves out thermal and zero-point expansion."]}, "run_times": {"this_property": ["Our DFT code, r²SCAN+rVV10 single point with Bader charges (42 atoms, 98 k-points): 34 s on 16 vCPUs (AMD EPYC)."]}}